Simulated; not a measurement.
{"formula": "Ti2MnRh2CuGa2", "space_group": "P-4m2", "property": "relaxed structure and formation energy", "method": {"name": "r²SCAN", "program": "dft", "known_error": "On alloys and other crystals with few anions or none in our tests, it missed measured formation enthalpies by 0.05 eV per atom and volumes by 1.5% on average. Its competing phases and elements may have used any of our builds. Put on one zero, their energies agreed within 0.13 meV per atom in nine of ten, but about one magnetic run in fifty ended in another state."}, "notes": ["A learned potential took the relaxation's first steps, and DFT finished it. No distortion of lower symmetry was looked for, except any that an order of spins or orbitals brings, so the crystal may be unstable against one.", "The hull is built from a list of measured and predicted phases of these elements, in the same method. Most of those were relaxed by a learned potential and then loosely by DFT, which in a few left the potential's cell as it was.", "In our tests the cohesive energies of 22 transition metals missed by 0.4 eV per atom on average, and a compound carries its elements' errors in proportion.", "The states at the Fermi level are averaged over about 0.1 eV.", "A label such as Rh1 counts that element's sites, in the structure's order.", "Our list of phases has no other structure of this formula, so none was compared."], "structure": {"cell": {"a": 4.211, "c": 6.069}, "sites": [["Ti", "2g", 0, 0.5, 0.2388], ["Mn", "1a", 0, 0, 0], ["Rh", "1b", 0.5, 0.5, 0], ["Rh", "1d", 0, 0, 0.5], ["Cu", "1c", 0.5, 0.5, 0.5], ["Ga", "2g", 0, 0.5, 0.7528]], "relaxed_in": "r²SCAN", "before_relaxation": {"source": "a calculated one from the Open Quantum Materials Database", "space_group": "P-4m2", "cell": {"a": 4.235, "c": 6.109}, "sites": [["Ti", "2g", 0, 0.5, 0.2377], ["Mn", "1a", 0, 0, 0], ["Rh", "1b", 0.5, 0.5, 0], ["Rh", "1d", 0, 0, 0.5], ["Cu", "1c", 0.5, 0.5, 0.5], ["Ga", "2g", 0, 0.5, 0.7517]]}}, "values": {"formation_energy_eV_per_atom": -0.593, "energy_above_hull_meV_per_atom": 43, "cohesive_energy_eV_per_atom": 4.72, "band_gap_eV": 0.0, "states_at_fermi_level_per_eV_per_atom": 0.31, "unenhanced_sommerfeld_coefficient_mJ_per_K2_per_mol_of_atoms": 0.73, "density_g_per_cm3": 8.63, "volume_Å3_per_atom": 13.45, "magnetic_order": "none", "list_of_orders": [{"order": "no moments", "energy_meV_per_magnetic_atom": 0}, {"order": "parallel spins (2.8 μB on Mn)", "energy_meV_per_magnetic_atom": 225}], "dimensions_of_bonding": 3, "is_polar": false, "nearest_neighbours_Å": {"Ti–Mn": 2.56, "Ti–Rh": 2.56, "Mn–Ga": 2.59, "Rh–Ga": 2.59, "Cu–Ga": 2.61}, "neighbours": {"Ti": "2 Mn at 2.56 Å, 4 Rh (2 at 2.56 and 2 at 2.64 Å), 2 Cu at 2.64 Å and 6 Ga (1 at 2.95, 4 at 2.98 and 1 at 3.12 Å)", "Mn": "4 Ti at 2.56 Å, 4 Ga at 2.59 Å and 6 Rh (4 at 2.98 and 2 at 3.03 Å)", "Rh1": "4 Ti at 2.56 Å, 4 Ga at 2.59 Å, 4 Mn at 2.98 Å and 2 Cu at 3.03 Å", "Rh2": "4 Ga at 2.61 Å, 4 Ti at 2.64 Å, 4 Cu at 2.98 Å and 2 Mn at 3.03 Å", "Cu": "4 Ga at 2.61 Å, 4 Ti at 2.64 Å and 6 Rh (4 at 2.98 and 2 at 3.03 Å)", "Ga": "2 Mn at 2.59 Å, 4 Rh (2 at 2.59 and 2 at 2.61 Å), 2 Cu at 2.61 Å and 6 Ti (1 at 2.95, 4 at 2.98 and 1 at 3.12 Å)"}, "lowest_mixture_of_other_formulas": [{"formula": "Rh2TiGa", "space_group": "I4/mmm", "share_of_atoms": 0.5, "formation_energy_eV_per_atom": -0.951, "structure_is_from": "OQMD"}, {"formula": "Ti4MnGa3", "space_group": "I4/mcm", "share_of_atoms": 0.2, "formation_energy_eV_per_atom": -0.485, "structure_is_from": "our own calculations"}, {"formula": "Mn2Cu3Ga", "space_group": "R-3m", "share_of_atoms": 0.15, "formation_energy_eV_per_atom": -0.174, "structure_is_from": "the Materials Project"}, {"formula": "Mn2Cu", "space_group": "I4/mmm", "share_of_atoms": 0.075, "formation_energy_eV_per_atom": -0.118, "structure_is_from": "our own calculations"}, {"formula": "TiCuGa", "space_group": "P6_3/mmc", "share_of_atoms": 0.075, "formation_energy_eV_per_atom": -0.379, "structure_is_by_analogy": true}], "energy_above_that_mixture_meV_per_atom": 43}, "notes_on_the_results": {"notes": ["The formation energy is relative to ω-Ti (lower in r²SCAN than its usual form), antiferromagnetic δ-Mn (lower in r²SCAN than its usual form), fcc Rh, fcc Cu and α-Ga.", "This is the lowest state found from six collinear starts. The list's distances and energies, per Mn, are from rougher runs with fewer k-points, on the structure relaxed from parallel spins. With the two compared states relaxed and with the full k-points, this state lies 36 meV per Mn below parallel spins."]}, "run_times": {"relaxation_and_ground_state": ["The learned potential PET-OMat, first guess at the structure, which DFT may not use (8 atoms): 7 s on 4 vCPUs (AMD EPYC).", "r²SCAN single point, 3 runs (8 atoms, spin-polarised): from 28 s (96 k-points) to 46 s (256 k-points, light settings) on 4 vCPUs (AMD EPYC), summing to 1.9 min.", "r²SCAN relaxation, 7 runs (spin-polarised): from 10 s (8 atoms, 384 k-points, 5 steps) to 30 s (16 atoms, 147 k-points, 6 steps) on 16 vCPUs (AMD EPYC), summing to 2.0 min.", "r²SCAN single point, 12 runs: from 9 s (8 atoms, 294 k-points, light settings) to 56 s (16 atoms, 144 k-points, spin-polarised, light settings) on 4 vCPUs (AMD EPYC), summing to 5.3 min.", "r²SCAN single point, 4 runs (16 atoms, spin-polarised): from 17 s (128 k-points, light settings) to 27 s (432 k-points) on 16 vCPUs (AMD EPYC), summing to 89 s.", "r²SCAN single point with band energies (8 atoms, 392 k-points, bands at 207 k-points): 30 s on 4 vCPUs (AMD EPYC).", "Together these used 87 vCPU-minutes."]}}